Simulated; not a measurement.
{"formula": "Mg2HfPt", "space_group": "F-43m", "property": "band gap under pressure", "method": {"name": "r²SCAN, from cells of slightly less and more volume with the shape and atoms relaxed, at 0 K", "program": "dft", "known_error": "In our tests of r²SCAN on nine mostly stiff crystals without moments, the gap's dE/d ln V was on average 1.0 eV from the measured one and its dE/dP 7 meV per GPa, though a soft crystal's error per GPa can be many times that."}, "notes": ["The slopes leave out spin–orbit coupling, which can change them.", "The remaining notes are on the crystal's structure and ground state.", "In an intermetallic compound, boride, carbide or silicide of a transition metal, the gap in r²SCAN can be too wide as well as too narrow."], "structure": {"cell": {"a": 6.568}, "sites": [["Mg", "4a", 0, 0, 0], ["Mg", "4c", 0.25, 0.25, 0.25], ["Hf", "4b", 0.5, 0.5, 0.5], ["Pt", "4d", 0.75, 0.75, 0.75]], "relaxed_in": "r²SCAN", "starting_structure": "a calculated one from the Open Quantum Materials Database"}, "values": {"gap_slope_with_pressure_meV_per_GPa": 18.8, "gap_slope_with_log_volume_eV": -2.17, "least_direct_gap_slope_with_log_volume_eV": -1.42, "hydrostatic_bulk_modulus_GPa": 115}, "ground_state": {"method": "r²SCAN", "program": "dft", "energy_above_hull_meV_per_atom": 71, "band_gap_eV": 0.11, "band_gap_with_spin_orbit_eV": 0.13, "magnetic_order": "none"}, "notes_on_the_results": {"notes": ["With 1% less and more volume (steps of 0.01 in ln V), and the shape and atoms relaxed, the pressure changes by +1.18 and −1.13 GPa, which is a bulk modulus of 115 GPa.", "The r²SCAN gap changes by +23 meV when squeezed and by −21 meV when stretched, so dE/d ln V is −2.17 eV and dE/dP is 18.8 meV per GPa.", "The least direct gap changes by +15 meV when squeezed and by −13 meV when stretched, so its dE/d ln V is −1.42 eV and its dE/dP is 12.3 meV per GPa."]}, "run_times": {"this_property": ["r²SCAN relaxation in a fixed cell, 3 runs (4 atoms, 8×8×8 k-mesh, 1 step): 9 s each on 4 vCPUs (Intel Xeon), summing to 27 s.", "r²SCAN single point with band energies, 2 runs (4 atoms): 10 s (7×7×7 k-mesh, bands at 72 k-points) and 12 s (8×8×8 k-mesh, bands at 108 k-points) on 4 vCPUs (Intel Xeon).", "Together these used 3.3 vCPU-minutes."]}}